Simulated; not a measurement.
{"step": "BHOH* → BH* + OH*", "face": "Ru(0001)", "about": "Part of a network of reactions for the thermal atomic layer deposition of Ru on itself. The slab was cut from the crystal at rev-vdW-DF2's lattice (a = 2.711, c = 4.276 Å), and is 6.4 Å thick, with its lowest 50% of atoms held. In rev-vdW-DF2's tests of this slab with Cl, CO and an adatom, a finer k-mesh than the energies' moved an energy of adsorption by up to 0.01 eV (0.5%), a wider cell (where the site was the same) by 0.01 eV (0.6%), and more held layers by 0.07 eV (3.3%), where the percentages are of those energies' mean size.", "method": "Plane-wave PAW DFT in our DFT code. rev-vdW-DF2 made the structures and vibrations, from starts that learned potentials proposed, and r²SCAN+rVV10, optB88-vdW and RPBE are single points on those structures. optB88-vdW is close kin to rev-vdW-DF2, so their agreement shows little, and RPBE has no dispersion, so it binds large fragments too weakly. A star marks what is adsorbed. Each fragment is alone in its cell on a clean face, where a film that grows is crowded and rough. Energies are electronic, with no zero-point energy unless they say so. The slab is Ru64, with its lowest 32 atoms held, in a cell of 1.02 nm² by 22.5 Å, with a dipole correction. Its k-mesh is 2×2 shifted for structures and 3×3 shifted for energies, which are extrapolated from a Gaussian smearing of 0.2 eV. Each energy had a search for lower electronic states. rev-vdW-DF2's also tested for a magnet, and the other methods have spin only where it found one. Wavenumbers are with the slab held still, so by the reduced mass the stretch of a bond to one of its atoms is too low, by up to about half where that atom is much the lighter. Reactants and products are each at their lowest found, and apart, from runs that aren't among those timed here. Atoms count as bonded within 1.22 times the sum of their covalent radii plus 0.1 Å, and hollows of different stacking aren't told apart.", "search": "The learned potential PET-MAD began 18 scans and 40 guesses with the bonds half made, and refined the lowest, which it also tried at 24 other places. Another learned potential climbed from 32 copies of the lowest tops. DFT tried 2 of the lowest paths, and a lower one may exist. Moves between sites and conformers are taken to be faster than the step. One calculator jumped between all these structures, which is the likely cause of any warning on its trajectory's energy.", "known_errors": ["Against 15 barriers of small molecules on Ru, Rh, Ir and NiAl, derived from measurements (three are those of functionals that match molecular beams, one of them RPBE), the mean absolute error was 0.41 eV (46% of the mean size) in rev-vdW-DF2, 0.50 (55%) in r²SCAN+rVV10, 0.35 (39%) in optB88-vdW and 0.16 (18%) in RPBE. On average rev-vdW-DF2 put the 7 from the gas 0.56 eV (77%) too low, the 5 splittings on the surface 0.29 eV (31%) too low and the 3 recombinations 0.28 eV (22%) too high. In rev-vdW-DF2, 29 differences between them of over 0.2 eV (0.87 on average) were 58% off, and 86% had the right sign. So rev-vdW-DF2 missed our pass mark (0.2 eV and 25%, with differences under 50% off and 85% right in sign). RPBE met it. Trends between faces are barely tested. No measured case had a halogen, a precursor or a large ligand, or was on Mo or a silicide.", "A random 162 steps were searched again on PET-MAD alone, about three times as hard and from another seed. In rev-vdW-DF2 its top was over 0.1 eV lower (about 14% of a typical barrier) in 24, and that much higher in 11. Only 10 of the lower ones were converged saddles that lead to the products, and those were at most 0.5 eV lower.", "As a test of the program alone, VASP made r²SCAN+rVV10 single points on the same structures for 1099 steps of smaller fragments without spin. Its barriers differed from our DFT code's by a mean 0.004 eV (0.6% of their mean size), and by at most 0.03."], "outcome": "The top is a saddle that was converged on DFT's forces, with a negative curvature along its mode. DFT relaxations from its two sides gave the structures before and after it. Those could stop at 0.05 eV/Å, so either may be a shelf and no true minimum.", "top_above_the_reactants_eV": {"rev-vdW-DF2": 1.7, "r²SCAN+rVV10": 1.7, "optB88-vdW": 1.69, "RPBE": 1.85, "range": "0.16 eV, 9% of their mean size (0.01 eV without RPBE)"}, "reaction_energy_eV": {"rev-vdW-DF2": 0.92, "r²SCAN+rVV10": 0.9, "optB88-vdW": 0.87, "RPBE": 1.14, "range": "0.27 eV, 28% of their mean size (0.05 eV without RPBE)", "signs": "agree"}, "rates": {"about": "By transition-state theory, at kT/h over the highest in free energy of the top and the two sides, with no tunnelling, diffusion or count of equivalent paths. Where two fragments meet, a constant is per site, and is to be multiplied by both coverages. The adsorbate's atoms vibrate harmonically on a rigid slab, with imaginary modes and those under 50 cm⁻¹ raised to that, which understates the entropy of what is loosely bound.", "°C": [200, 300, 400], "forward": {"rev-vdW-DF2_zero_point_change_to_the_top_eV": -0.03, "rev-vdW-DF2_prefactor_over_the_top_at_300_°C_per_s": "1.5e+12", "log10_rate_constant_per_s": {"rev-vdW-DF2": [-5.6, -2.5, -0.3], "r²SCAN+rVV10": [-5.7, -2.6, -0.4], "optB88-vdW": [-5.5, -2.4, -0.3], "RPBE": [-7.3, -3.9, -1.5], "range": [1.8, 1.5, 1.2], "range_without_RPBE": [0.2, 0.2, 0.1]}}, "backward": {"rev-vdW-DF2_zero_point_change_to_the_top_eV": 0.0, "rev-vdW-DF2_prefactor_over_the_top_at_300_°C_per_s": "4.3e+12", "log10_rate_constant_per_s": {"rev-vdW-DF2": [4.4, 5.8, 6.8], "r²SCAN+rVV10": [4.1, 5.6, 6.6], "optB88-vdW": [4.0, 5.5, 6.5], "RPBE": [5.0, 6.3, 7.2], "range": [1.0, 0.8, 0.7], "range_without_RPBE": [0.4, 0.3, 0.3]}}}, "in_rev-vdW-DF2": {"apart": {"BHOH*": "B to 3 Ru; H to 1 Ru", "BH*": "B to 3 Ru", "OH*": "O to 3 Ru"}, "along_the_path": {"before": {"eV_against_the_top_on_the_structures_mesh": -1.71, "parting_B1–O3_Å": 1.36, "bonded": "B to 3 Ru; H to 1 Ru"}, "top": {"eV_against_the_top_on_the_structures_mesh": 0.0, "parting_B1–O3_Å": 2.27, "bonded": "B to 3 Ru; H to 1 Ru; O to 1 Ru"}, "after": {"eV_against_the_top_on_the_structures_mesh": -0.58, "parting_B1–O3_Å": 3.04, "bonded": "B to 3 Ru; H to 1 Ru; O to 2 Ru"}}, "at_the_top": {"bonds_to_the_slab_Å": {"B1–Ru(s)": [2.04, 2.04, 2.12], "H2–Ru(s)": [1.92], "O3–Ru(s)": [2.06]}, "own_bonds_Å": {"B1–H2": 1.29, "O3–H4": 0.98}, "bader_charge_e": -0.42, "bader_charges_e": {"B1": 0.47, "H2": -0.42, "O3": -1.0, "H4": 0.53}, "work_function_eV": {"clean": 5.3, "with_it": 5.2}, "d_band_centre_of_the_bonded_atoms_when_clean_eV": -1.46, "largest_move_of_a_slab_atom_Å": 0.13, "wavenumbers_cm-1": "249i 96 331 391 447 450 506 568 744 769 2001 3598", "structure_Å": "B1 0.00 0.00 1.27; H2 -0.10 1.12 1.90; O3 -2.02 -0.71 2.01; H4 -1.92 -1.58 2.44; Ru(s) -1.49 -0.86 0.03; Ru(s) 1.39 -0.88 0.07; Ru(s) -0.06 1.63 0.05"}}, "run_times": ["a search for a fragment's poses with the learned potential PET-MAD (68 atoms): 198 s on 16 vCPUs (AMD EPYC).", "a search for a step's saddles with the learned potential PET-MAD (68 atoms): 697 s on 16 vCPUs (Intel Xeon).", "rev-vdW-DF2 search for a saddle and its ends in our DFT code, with the learned potential PET-MAD choosing the steps, 2 runs (68 atoms): 1,126 to 1,685 s each on 16 vCPUs (AMD EPYC, Intel Xeon).", "rev-vdW-DF2 relaxation of a slab in our DFT code (64 atoms): 29 s on 16 vCPUs (AMD EPYC).", "rev-vdW-DF2 single point on a slab in our DFT code, with a search for lower electronic states, 3 runs (64 to 68 atoms): 16 to 310 s each on 16 vCPUs (AMD EPYC).", "r²SCAN+rVV10 single point on a slab in our DFT code, with a search for lower electronic states, 2 runs (64 to 68 atoms): 130 to 219 s each on 16 vCPUs (AMD EPYC, Intel Xeon).", "optB88-vdW single point on a slab in our DFT code, with a search for lower electronic states, 2 runs (64 to 68 atoms): 32 to 62 s each on 16 vCPUs (AMD EPYC, Intel Xeon).", "RPBE single point on a slab in our DFT code, with a search for lower electronic states, 2 runs (64 to 68 atoms): 24 to 34 s each on 16 vCPUs (AMD EPYC).", "searches for saddles and their ends with a learned potential, and not DFT (68 atoms): 33 s on one shared H100.", "rev-vdW-DF2 force constants of an adsorbate by finite differences in our DFT code (68 atoms): 344 s on 16 vCPUs (AMD EPYC)."]}